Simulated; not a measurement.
{"formula": "CsRb2CuO2", "space_group": "Pnnm", "property": "relaxed structure and formation energy", "method": {"name": "r²SCAN+rVV10", "program": "dft"}, "notes": ["A learned potential took the relaxation's first steps, and DFT finished it. No distortion of lower symmetry was looked for, except any that an order of spins or orbitals brings, so the crystal may be unstable against one.", "The hull is built from a list of measured and predicted phases of these elements, in the same method. Most of those were relaxed by a learned potential and then loosely by DFT, which in a few left the potential's cell as it was.", "In our tests the cohesive energies of 22 transition metals missed by 0.4 eV per atom on average, and a compound carries its elements' errors in proportion.", "The formation energy is relative to bcc Cs, bcc Rb, fcc Cu and O₂ molecules.", "Our list of phases has no other structure of this formula, so none was compared.", "r²SCAN binds monovalent Cu in oxides too weakly against divalent Cu and the metal, by about 0.1 eV for each Cu atom in our test against measurement. So it makes Cu₂O unstable against CuO and Cu, though the real one is stable.", "r²SCAN+rVV10 puts Cu's and Ag's filled d levels too high, so such a compound's gap is typically 0.8 to 1.5 eV too narrow, and can close."], "caution": "Some of these results are doubtful; see the notes after them.", "structure": {"cell": {"a": 5.214, "b": 11.64, "c": 4.735}, "sites": [["Cs", "2a", 0, 0, 0], ["Rb", "4g", 0.3688, 0.2565, 0], ["Cu", "2c", 0, 0.5, 0], ["O", "4g", 0.1701, 0.6335, 0]], "relaxed_in": "r²SCAN+rVV10", "before_relaxation": {"source": "a calculated one from the Alexandria database", "space_group": "Pnnm", "cell": {"a": 6.101, "b": 11.296, "c": 4.678}, "sites": [["Cs", "2a", 0, 0, 0], ["Rb", "4g", 0.4472, 0.2279, 0], ["Cu", "2c", 0, 0.5, 0], ["O", "4g", 0.2034, 0.6177, 0]]}}, "values": {"formation_energy_eV_per_atom": -1.169, "energy_above_hull_meV_per_atom": 15, "cohesive_energy_eV_per_atom": 3.21, "band_gap_eV": 1.85, "gap_is_direct": true, "least_direct_gap_eV": 1.85, "density_g_per_cm3": 4.62, "volume_Å3_per_atom": 23.95, "magnetic_order": "none", "dimensions_of_bonding": 3, "is_polar": false, "nearest_neighbours_Å": {"Cu–O": 1.79, "Rb–O": 2.72, "Cs–O": 3.31}, "neighbours": {"Cs": "4 O at 3.31 Å [CsO₄ square]", "Rb": "4 O (1 at 2.72, 2 at 2.77 and 1 at 3.09 Å) [RbO₄ tetrahedron, uneven bonds, angles 98 to 127°]", "Cu": "2 O at 1.79 Å (180° apart)", "O": "1 Cu at 1.79 Å, 4 Rb (1 at 2.72, 2 at 2.77 and 1 at 3.09 Å) and 2 Cs at 3.31 Å"}, "shortest_distances_of_other_pairs_Å": {"Rb–Cu": 3.42, "Cs–Cu": 3.52, "Rb–Rb": 3.52, "Cs–Rb": 3.55}, "lowest_mixture_of_other_formulas": [{"formula": "Rb3CuO2", "space_group": "P2_1/c", "share_of_atoms": 0.667, "formation_energy_eV_per_atom": -1.174, "structure_is_from": "the Materials Project"}, {"formula": "Cs3CuO2", "space_group": "P2_1/c", "share_of_atoms": 0.333, "formation_energy_eV_per_atom": -1.205, "structure_is_by_analogy": true}], "energy_above_that_mixture_meV_per_atom": 15}, "notes_on_the_results": {"notes": ["The crystal's relaxation moved far from the starting structure.", "No moments survive from a start with parallel spins.", "The band gap is direct, at Γ. The valence bands are as high at the zone-boundary point k = (0, 0.5, 0.5), to within 0.01 eV. Here k is in the reciprocal axes of the conventional cell."], "on_the_method": {"known_error": "On compounds with a large volume per atom in our tests, it missed measured formation enthalpies by 0.06 eV per atom and volumes by 1.7% on average. Its competing phases and elements may have used any of our builds. Put on one zero, their energies agreed within 0.13 meV per atom in nine of ten, but about one magnetic run in fifty ended in another state."}}, "run_times": {"relaxation_and_ground_state": ["The learned potential PET-MAD, first guess at the structure, which DFT may not use (12 atoms): 17 s on 4 vCPUs (AMD EPYC).", "r²SCAN+rVV10 single point, 2 runs (12 atoms): 17 s (36 k-points, spin-polarised) and 19 s (144 k-points) on 4 vCPUs (Intel Xeon).", "r²SCAN+rVV10 relaxation, 2 runs (12 atoms): 11 s (32 k-points, 2 steps) and 31 s (36 k-points, 9 steps) on 4 vCPUs (Intel Xeon).", "r²SCAN+rVV10 single point with band energies (12 atoms, 32 k-points, bands at 67 k-points): 9 s on 16 vCPUs (Intel Xeon).", "r²SCAN+rVV10 single point with band energies (12 atoms, 32 k-points, bands at 23 k-points): 13 s on 4 vCPUs (Intel Xeon).", "Together these used 9.6 vCPU-minutes."]}}